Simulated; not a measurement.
{"formula": "CaTiO3", "space_group": "Pm-3m", "property": "phonon spectrum", "method": {"name": "harmonic phonons by finite displacements in r²SCAN", "program": "Our DFT code for the forces and phonopy 4.13 for the interpolation, with our own scripts for the force constants and sums", "known_error": "In our tests of r²SCAN, 11 of 136 crystals with a measured structure had an imaginary mode, and in 7 crystals whose lowest mode was at 20i to 73i cm⁻¹, VASP's lay within 9 cm⁻¹ of it."}, "notes": ["The force constants are from frozen waves at 6 distinct wavevectors, on a superlattice that is at least 13 Å across.", "The LO–TO splitting is from Born charges and ε∞ found by perturbation theory in our DFT code with r²SCAN.", "The optical frequencies at Γ are without the shift of the longitudinal modes.", "The zone's boundary is listed only where a wave doubles the cell.", "The dispersion's lines are in the reciprocal axes of the conventional cell, and run from Γ up to the wave that doubles the primitive cell. A point with * is interpolated, which is least sure for the lowest branches, and can make a real mode imaginary. At ζ = 0 the longitudinal modes have their shift for that direction.", "A negative frequency is an imaginary one.", "The remaining notes are on the crystal's structure and ground state.", "The gap in r²SCAN is typically 20 to 30% too narrow, by our tests."], "caution": "Some of these results are doubtful; see the notes after them.", "values": {"has_imaginary_modes": true, "most_imaginary_frequency_cm-1": -208, "most_imaginary_at": "R", "highest_frequency_cm-1": 902, "optical_frequencies_at_gamma_cm-1": [-130, -130, -130, 175, 175, 175, 183, 183, 183, 589, 589, 589], "highest_longitudinal_frequency_at_gamma_cm-1": 844, "frequencies_at_zone_boundary_cm-1": {"R": [-208, -208, -208, 110, 110, 110, 442, 442, 442, 453, 453, 453, 553, 553, 901], "M": [-197, 56, 56, 87, 134, 243, 243, 293, 293, 456, 508, 508, 535, 578, 865], "X": [64, 64, 106, 106, 140, 140, 208, 226, 268, 297, 297, 547, 564, 564, 821]}, "dispersion_cm-1": {"(ζ, 0, 0)": {"ζ = 0": [-130, -130, 0, 0, 0, 140, 175, 175, 175, 183, 183, 450, 589, 589, 844], "ζ = 1/8*": [-113, -113, 54, 54, 98, 161, 183, 183, 184, 190, 190, 462, 586, 586, 851], "ζ = 1/4*": [-74, -74, 92, 92, 161, 177, 177, 204, 211, 230, 230, 492, 578, 578, 855], "ζ = 3/8*": [24, 24, 106, 106, 157, 157, 196, 220, 253, 277, 277, 528, 569, 569, 837], "ζ = 1/2": [64, 64, 106, 106, 140, 140, 208, 226, 268, 297, 297, 547, 564, 564, 821]}, "(ζ, ζ, 0)": {"ζ = 0": [-130, -130, 0, 0, 0, 140, 175, 175, 175, 183, 183, 450, 589, 589, 844], "ζ = 1/8*": [-99, -96, 84, 85, 115, 155, 169, 184, 200, 225, 250, 463, 583, 591, 849], "ζ = 1/4": [-74, -7, 71, 116, 140, 192, 207, 212, 246, 332, 374, 489, 566, 592, 858], "ζ = 3/8*": [-159, 49, 77, 83, 132, 230, 238, 267, 281, 422, 471, 504, 546, 585, 863], "ζ = 1/2": [-197, 56, 56, 87, 134, 243, 243, 293, 293, 456, 508, 508, 535, 578, 865]}, "(ζ, ζ, ζ)": {"ζ = 0": [-130, -130, 0, 0, 0, 140, 175, 175, 175, 183, 183, 450, 589, 589, 844], "ζ = 1/8*": [-86, -86, 90, 90, 121, 153, 173, 222, 222, 260, 260, 464, 588, 588, 850], "ζ = 1/4*": [-32, -32, -10, 84, 84, 97, 303, 315, 315, 379, 379, 484, 581, 581, 877], "ζ = 3/8*": [-172, -157, -157, 98, 99, 99, 389, 399, 399, 443, 443, 481, 563, 563, 900], "ζ = 1/2": [-208, -208, -208, 110, 110, 110, 442, 442, 442, 453, 453, 453, 553, 553, 901]}}, "density_of_states": {"bin_width_cm-1": 50, "percent_of_modes": [2, 13, 10, 8, 7, 6, 6, 6, 5, 5, 5, 13, 0, 0, 0, 0, 1, 5, 0], "percent_imaginary": 9.6}, "mean_frequency_cm-1": null, "zero_point_energy_meV_per_atom": null, "vibrational_entropy_J_per_K_mol_atoms": null, "isochoric_heat_capacity_J_per_K_mol_atoms": null}, "structure": {"cell": {"a": 3.852}, "sites": [["Ca", "1a", 0, 0, 0], ["Ti", "1b", 0.5, 0.5, 0.5], ["O", "3c", 0, 0.5, 0.5]], "relaxed_in": "r²SCAN", "starting_structure": "a calculated one from the Materials Project"}, "ground_state": {"method": "r²SCAN", "program": "our DFT code", "energy_above_hull_meV_per_atom": 66, "magnetic_order": "none"}, "notes_on_the_results": {"notes": ["There are imaginary modes at 5 of the 6 wavevectors that were calculated. The lowest calculated mode is 208i cm⁻¹ at R. It has 100% of its kinetic energy on O. O moves furthest. So the crystal would distort at 0 K, unless zero-point motion prevents it. Heat can make such a structure stable, which harmonic phonons can't show.", "The sums over the modes don't count as values, since they need every mode to be real. With every imaginary mode, which is 9.6% of all, taken as a real one of the same size, the sums over the zone give a mean frequency of 315 cm⁻¹, a zero-point energy of 58.6 meV per atom, and at 298 K an entropy of 25.4 and a heat capacity of 19.9 J/(K·mol of atoms). The lowest gap in the spectrum runs from 593 to 821 cm⁻¹.", "The remaining notes are on the crystal's structure and ground state.", "The crystal lies 66 meV per atom above another structure of this formula, a measured one (COD 1567488) in space group Pnma."]}, "run_times": {"this_property": ["Our DFT code, r²SCAN single point, 10 runs: from 5 s (5 atoms, 8×8×8 k-mesh) to 20 s (10 atoms, 256 k-points) on 4 vCPUs (AMD EPYC), summing to 2.3 min.", "Our DFT code, r²SCAN single point, 6 runs (20 atoms, 128 k-points): 13 to 16 s each on 16 vCPUs (AMD EPYC), summing to 88 s.", "Our DFT code, r²SCAN DFPT permittivity and Born charges with their ground state (5 atoms, 256 k-points, further k-points of its own for the field's response): 5 s on 4 vCPUs (AMD EPYC).", "phonopy, phonon spectrum and thermal properties from given force constants (5 atoms): 2 s on 4 vCPUs (AMD EPYC).", "phonopy, phonon density of states from given force constants (5 atoms): 2 s on 4 vCPUs (AMD EPYC).", "phonopy, phonon dispersion from given force constants (5 atoms): 2 s on 4 vCPUs (AMD EPYC).", "Together these used 33 vCPU-minutes."]}}